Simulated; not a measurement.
{"formula": "SiSe", "space_group": "Imma", "property": "electric field gradients and quadrupole couplings", "method": {"name": "r²SCAN+rVV10", "program": "dft", "known_error": "In our tests on 74 crystals, 83 quadrupole couplings of various elements lay typically 10% from the measured ones, and within 25% four times in five, though small ones can be far off."}, "notes": ["The gradients are for atoms at rest. Vzz is the tensor's principal value of largest size."], "caution": "Some of these results are doubtful; see the notes after them.", "structure": {"cell": {"a": 3.503, "b": 3.964, "c": 15.145}, "sites": [["Si", "4e", 0, 0.25, 0.0426], ["Se", "4e", 0, 0.25, 0.3592]], "relaxed_in": "r²SCAN+rVV10", "starting_structure": "a calculated one from the Alexandria database"}, "values": {"sites": {"Si": {"Vzz_1e21_V_per_m2": -3.19, "asymmetry": 0.96}, "Se": {"Vzz_1e21_V_per_m2": -38.9, "asymmetry": 0.34, "Vzz_axis": "along b"}}}, "ground_state": {"method": "r²SCAN+rVV10", "program": "dft", "energy_above_hull_meV_per_atom": 66, "magnetic_order": "none"}, "notes_on_the_results": {"notes": ["By Löwdin's projections, Se's p orbital along the axis of Vzz holds 1.82 electrons, and the two across it 1.30 each on average. These counts move charge from anions to cations, so they compare only between sites with like neighbours, and to about 0.03 electron. In our tests such counts followed large changes of a gradient, but not always those of about 10%.", "Where the asymmetry is near 1, Vzz's sign and axis say little.", "The remaining notes are on the crystal's structure and ground state.", "In r²SCAN+rVV10, a gap as narrow as this crystal's is often half the real one, or less."]}, "run_times": {"this_property": ["r²SCAN+rVV10 single point with electric field gradients (4 atoms, 384 k-points): 11 s on 4 vCPUs (AMD EPYC).", "r²SCAN+rVV10 single point (4 atoms, 384 k-points): 12 s on 4 vCPUs (AMD EPYC).", "Together these used 92 vCPU-seconds."]}}